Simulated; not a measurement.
{"formula": "GdPaMn4Si4", "space_group": "P4/mmm", "property": "orbital make-up of the electronic states", "method": {"name": "r²SCAN, with Löwdin's projections of the states", "program": "our DFT code", "known_error": "In our tests on 61 crystals, our DFT code and VASP agreed within 0.05 eV on a centre and 1 point on a share nine times in ten, but another choice of orbitals often changes a share by 10 to 60% of itself, and typically moves a centre by 0.1 eV, or by 0.3 for an early metal's d and 0.7 for a metal's p."}, "notes": ["Our DFT code projects the states on free atoms' orbitals, made orthogonal by Löwdin's method, and our own script averages over energy, so counts and shares are approximate.", "A shell's centre is the mean energy of the middle 80% of its filled states, over all its element's atoms, and its marks are the means around their 10% and 90% points. Its count includes its share of the bonds, so a formally empty shell has one too.", "r²SCAN puts Gd's filled 4f states about 3 eV too high, and its empty ones too low.", "Energies are from the Fermi level, and states are counted down to −12 eV, or −17 for Gd 5d, Pa 6d and Si 3p. A shell may have gaps between its marks, so its centre is a mean and needn't be a level. Weight in a distant band can pull a mark far out, and the centre too.", "In reality the 5f states of Pa are much changed by spin–orbit coupling and by correlation, which are left out, so their figures are only a rough guide.", "Densities of states are of both spins, and are converged to about 5%, except beside narrow peaks and in dips. Those at the Fermi level are averaged over about 0.1 eV, so beside a steep edge they take in its tail.", "The rest of the states lies in shells that aren't named, such as most elements' outer s, or in no orbital, as between the atoms. Most metals' empty p shells aren't projected on, so their neighbours' counts and shares take in part of that weight.", "The d shells of Gd and Pa are wide enough to take in part of the neighbours' states, so their weight in the filled states and at the Fermi level can be too high.", "These states are calculated without spin–orbit coupling, which would split Gd 4f.", "The remaining notes are on the crystal's structure and ground state.", "Few compounds of Pa have been made, so a missing competing phase is likelier than usual.", "DFT can miss strong correlation in the 5f bands of protactinium, so the real states at the Fermi level may be quite different.", "r²SCAN can give a metal moments that are too large, or that the real one lacks, and can choose the wrong order.", "r²SCAN's large moments on Mn made several metals' volumes over 5% too large in our tests."], "caution": "The crystal's structure or ground state is in some doubt; see the notes after the results.", "values": {"filled_shells": {"Gd 5d": {"electrons_per_atom": 2.3, "centre_eV": -2.85, "lower_mark_eV": -8.0, "upper_mark_eV": -0.4}, "Gd 4f": {"electrons_per_atom": 7.1, "centre_eV": -5.16, "lower_mark_eV": -5.2, "upper_mark_eV": -5.1}, "Pa 6d": {"electrons_per_atom": 3.5, "centre_eV": -3.03, "lower_mark_eV": -8.3, "upper_mark_eV": -0.5}, "Pa 5f": {"electrons_per_atom": 1.6, "centre_eV": -1.14, "lower_mark_eV": -4.0, "upper_mark_eV": -0.1}, "Mn 3d": {"electrons_per_atom": 5.7, "centre_eV": -2.84, "lower_mark_eV": -4.4, "upper_mark_eV": -0.8}, "Si 3p": {"electrons_per_atom": 3.1, "centre_eV": -3.32, "lower_mark_eV": -6.1, "upper_mark_eV": -1.2}}, "states_at_the_fermi_level_per_eV_per_atom": 0.54, "mean_states_per_eV_per_atom_in_ranges_from_the_fermi_level": {"−1.5 to 0 eV": 0.62, "−0.3 to 0 eV": 0.65, "0 to 0.3 eV": 0.57, "0 to 1.5 eV": 1.33}, "shares_at_the_fermi_level_percent": {"Mn 3d": 41, "Pa 5f": 28, "Pa 6d": 8, "Si 3p": 8, "Gd 5d": 7, "the rest": 8}, "states_at_the_fermi_level_per_eV_per_atom_of_its_element": {"Gd 5d": 0.37, "Gd 4f": 0.017, "Pa 6d": 0.45, "Pa 5f": 1.53, "Mn 3d": 0.55, "Si 3p": 0.11}}, "structure": {"cell": {"a": 3.964, "c": 10.611}, "sites": [["Gd", "1a", 0, 0, 0], ["Pa", "1d", 0.5, 0.5, 0.5], ["Mn", "4i", 0, 0.5, 0.2525], ["Si", "2g", 0, 0, 0.3887], ["Si", "2h", 0.5, 0.5, 0.1162]], "relaxed_in": "r²SCAN", "starting_structure": "a calculated one, made by putting other elements into a structure from the Materials Project or the Crystallography Open Database and relaxing it with the learned potential PET-OMat"}, "ground_state": {"method": "r²SCAN", "program": "our DFT code", "energy_above_hull_meV_per_atom": 0, "magnetic_order": "ferrimagnetic", "kind_of_order_is_decided_in_this_method": false}, "notes_on_the_results": {"notes": ["Within 1.5 eV of the Fermi level the density of states, per eV and atom and averaged over about 0.1 eV, is highest (2.03) at +1.25 eV. Within 1.5 eV of the Fermi level it is lowest (0.48) at −0.85 eV.", "The remaining notes are on the crystal's structure and ground state.", "The magnetic order is undecided, since most of the net moment is that of Gd spins, alone or in chains or layers, on which the other spins' couplings largely cancel, and no order was obtained that differs only in that these alternate."]}, "run_times": {"this_property": ["Our DFT code, r²SCAN single point with density of states (10 atoms, 324 k-points, 2,023-point k-mesh for the density of states, spin-polarised): 1.7 min on 16 vCPUs (Intel Xeon)."]}}